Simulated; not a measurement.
{"property": "core-level binding energies and their shifts (XPS)", "surface": "dried amorphous SiO₂, with strained, exposed Si and 1.4 free OH per nm²", "species": "MeSO3H (methanesulfonic acid), after a reaction on the surface. It is split into CH3O3S (bonded to the surface's Si) and H (bonded to the surface's O). Within the adsorbate 1 O–H bond opened. Within the slab 1 Si–O bond opened.", "structure_from": "r²SCAN+rVV10 in our DFT code relaxed it, after a search with a learned potential. That search was for the whole adsorbate and met this product on the way, so other products may lie lower, and the barrier to it wasn't calculated.", "series": ["Core levels of the products of the adsorption of MeSO3H on amorphous SiO₂, changing how the surface is ended"], "slab": "The slab was cut from a glass that the learned potential PET-MAD-S 1.6 quenched from the melt, and that r²SCAN+rVV10 relaxed to zero stress. Its lower part is held, and the cut bonds there are capped with H or OH. That potential chose which silanols to condense, and annealed the top, and r²SCAN+rVV10 then chose among several forms. Here its cell has 61 O, 29 Si, 12 H, C and S in all, on 1.45 nm², which makes 0.69 of the added species per nm². This is one patch of 1.5 nm² of one glass, whose sites differ from each other and from other patches'. It has strained small rings, and hollows about 5 Å deep. Its two silanols are a vicinal pair, with no hydrogen bond. One top Si is strongly flattened, and may be unusually reactive. The clean face is metastable, as a rearranged form of a slab of 95 atoms lies about 2.4 eV lower in r²SCAN+rVV10.", "definition": "A binding energy is the energy that takes one electron out of that atom's core shell, with the other electrons relaxed and the nuclei held, as in the main line of an X-ray photoelectron spectrum (XPS). It counts from the clean face's vacuum level, with the substrate's own lines held where they are on the clean face, as spectra are aligned in practice. A measured spectrum counts from the sample's Fermi level, and so lies several eV lower, so it's the distances between the lines here, the substrate's included, that compare with one. A shift is this line less the other, so that a positive one is a higher binding energy. Its initial-state part is the change in the depth of the shell's Kohn–Sham level without a hole, and its final-state part is the rest, which is negative where the hole is better screened. Satellites, multiplets and vibrations are left out.", "method": "Plane-wave PAW DFT in VASP 6.6.1, in r²SCAN, HSE06 and PBEsol, all on that one structure, with a cutoff of 450 eV, real-space projectors, Gaussian smearing of 0.05 eV, the Γ point, and the Coulomb kernel cut off across the vacuum. The PAW files are O, Si_GW, H, C and S_GW. Each energy is the difference of two self-consistent total energies, with and without the hole (ΔSCF). The hole is spherical and has no spin, and the rest of the core is frozen. The runs have no spin. The electron leaves the slab. Our own classical correction turns the thin slab, with a hole in every cell, into a thick solid with one hole. It treats the hole as a charge in a layered dielectric (after Komsa and Pasquarello, Phys. Rev. Lett. 110, 095505, 2013), whose permittivity is the slab's own answer to a field in r²SCAN. With a hole the bands' fillings are held, with few or no empty bands, so VASP's warnings of too few bands and of their order are expected. The energy is minimised until a step gains under 3 meV, or for at most 16 steps (twice, if those still gain over 30), in PBEsol from the ground state's orbitals, and then in each other functional from the last one's. That aims at the state which grows out of the ground state, though where the hole pulls an empty level down, electrons can drift into it. Charges are Bader's, from critic2, and count the hole's own. They're only a rough guide to a shift, since a hole makes its atom's basin swell, and the border between two atoms of one element moves easily. So a species' gain of Bader electrons overstates what the hole draws from the slab, most of all where its atom is bonded to the surface. A bond here is a distance within about 0.4 Å of the sum of two covalent radii.", "scale": "The calculation gives only differences, so each functional is made to match one measured line of each element, which no shift depends on: O 1s at 539.9 eV in H2O gas (as given by Ozaki et al., 2016); S 2p3/2 at 170.2 eV in H2S gas (as given by Jolly, 1980); C 1s at 290.84 eV in CH4 gas (as given by Wang and Chong, 2025); Si 2p3/2 at 107.1 eV in SiH4 gas (our estimate from the 107.3 eV that Ozaki et al., 2016 give for Si 2p, which we take for the doublet's centre).", "known_errors": "Our lab check was on OH, water and small molecules on oxides, half of them on TiO₂. r²SCAN missed 14 measured shifts between two lines of one element in one sample by 0.30 eV on average, or 11% of their mean size (HSE06 by 0.31 eV and PBEsol by 0.29 eV), and by 1.1 at most, and had the right sign in 14 of the 14 of 0.2 eV or more. It missed 4 distances between lines of unlike elements by 0.34 eV on average, or 0.16% (HSE06 by 0.26 eV and PBEsol by 0.53 eV), and by 0.5 at most. That met our own marks. It had no case like this one, with such a species on this sort of substrate, so these values' errors may be larger. On the molecules by which we chose the PAW files, r²SCAN's shifts differed on average from those of all-electron PySCF, whose whole core relaxes, by 0.03 eV for O (2%; 8 molecules; 0.05 eV in the final-state part alone), 0.29 eV for S (6%; 6 molecules; 0.05 eV in the final-state part alone), 0.05 eV for C (1%; 10 molecules; 0.03 eV in the final-state part alone) and 0.18 eV for Si (7%; 6 molecules; 0.11 eV in the final-state part alone). In tests on a few insulators and semiconductors, a line moved by 0.03 eV on average and 0.16 at most with the holes twice as far apart, at the same coverage (21 holes, in PBEsol); by 0.03 eV on average and 0.10 at most with a thicker slab (9 holes, in PBEsol); by 0.01 eV on average and 0.08 at most with a finer k-mesh (15 holes, in PBEsol); by 0.03 eV on average and 0.13 at most with a cutoff of 600 eV and exact projectors (9 holes, in r²SCAN). Between our thin slabs of one compound, the distance of the substrate's own lines from each other varies by up to about 0.4 eV (0.7 in SrTiO₃). No shift of a surface species from a free molecule was checked against measurements, and such a one also has the error of the face's vacuum level. The lines are for this coverage, and include the field of the species in the other cells. In three PBEsol tests outside metals, a quarter of the coverage moved a line by 0.14 to 0.37 eV, or 14 to 27% of the species' change to the vacuum level. A line also depends on its structure: bonds 0.02 Å shorter moved one molecule's Hf 4f by 0.22 eV.", "substrate": {"about": "Its own lines are of a hole on one atom near the clean slab's middle, which is only 5 Å under its outermost atoms, moved by their initial-state shifts to the mean of that element's atoms there.", "binding_energy_eV": {"Si 2p3/2": {"r²SCAN": 108.81, "HSE06": 108.85, "PBEsol": 108.57}, "O 1s": {"r²SCAN": 538.17, "HSE06": 538.16, "PBEsol": 538.18}}, "standard_deviation_of_those_atoms'_levels_in_r²SCAN_eV": {"Si": 0.18, "O": 0.16}, "electronic_permittivity_in_the_slab's_middle_in_r²SCAN": 2.3, "change_of_the_vacuum_level_from_the_clean_face's_in_r²SCAN_eV": -0.56}, "lines": [{"line": "O 1s", "atom": "O1", "which_is": "O in CH3O3S, bonded to S, and to Si of the surface", "atoms_like_it_with_itself": 1, "bond_lengths_ang": {"S": [1.59], "surface Si": [1.67]}, "height_over_the_clean_face's_outermost_heavy_atom_ang": -0.1, "binding_energy_eV": {"r²SCAN": 539.38, "HSE06": 539.41, "PBEsol": 539.34}, "shifts": [{"from": "the substrate's own line", "eV": {"r²SCAN": 1.22, "HSE06": 1.25, "PBEsol": 1.16}, "initial-state_part_in_r²SCAN_eV": 1.36, "final-state_part_in_r²SCAN_eV": -0.14}, {"from": "free MeSO3H's O bonded to S", "eV": {"HSE06": 0.96, "PBEsol": 0.82}, "initial-state_part_in_r²SCAN_eV": 2.03, "final-state_part_in_r²SCAN_eV": -1.09}], "in_r²SCAN": {"bader_charge_without_and_with_the_hole_e": [-1.45, -0.83], "species'_gain_of_bader_electrons_with_the_hole": 0.13, "correction_for_the_hole's_images_already_included_eV": 2.35}}, {"line": "S 2p3/2", "atom": "S2", "which_is": "S in CH3O3S, bonded to 3 O and C", "atoms_like_it_with_itself": 1, "bond_lengths_ang": {"O": [1.43, 1.44, 1.59], "C": [1.76]}, "height_over_the_clean_face's_outermost_heavy_atom_ang": 0.9, "binding_energy_eV": {"r²SCAN": 174.91, "HSE06": 175.12, "PBEsol": 174.54}, "shifts": [{"from": "free MeSO3H's S bonded to 3 O and C", "eV": {"r²SCAN": 0.05, "HSE06": 0.05, "PBEsol": -0.01}, "initial-state_part_in_r²SCAN_eV": 0.91, "final-state_part_in_r²SCAN_eV": -0.86}], "in_r²SCAN": {"bader_charge_without_and_with_the_hole_e": [3.15, 2.33], "species'_gain_of_bader_electrons_with_the_hole": 0.09, "correction_for_the_hole's_images_already_included_eV": 2.44}}, {"line": "C 1s", "atom": "C3", "which_is": "C in CH3O3S, bonded to 3 H and S", "atoms_like_it_with_itself": 1, "bond_lengths_ang": {"H": [1.09, 1.09, 1.09], "S": [1.76]}, "height_over_the_clean_face's_outermost_heavy_atom_ang": 2.4, "binding_energy_eV": {"r²SCAN": 292.21, "HSE06": 292.28, "PBEsol": 292.14}, "shifts": [{"from": "free MeSO3H's C bonded to 3 H and S", "eV": {"r²SCAN": 0.08, "HSE06": 0.08, "PBEsol": 0.04}, "initial-state_part_in_r²SCAN_eV": 0.71, "final-state_part_in_r²SCAN_eV": -0.63}], "in_r²SCAN": {"bader_charge_without_and_with_the_hole_e": [-0.17, -1.19], "species'_gain_of_bader_electrons_with_the_hole": 0.07, "correction_for_the_hole's_images_already_included_eV": 2.56}}, {"line": "O 1s", "atom": "O4", "which_is": "O in CH3O3S, bonded to S", "atoms_like_it_with_itself": 2, "bond_lengths_ang": {"S": [1.43]}, "height_over_the_clean_face's_outermost_heavy_atom_ang": 0.6, "binding_energy_eV": {"r²SCAN": 538.31, "HSE06": 538.32, "PBEsol": 538.33}, "shifts": [{"from": "the substrate's own line", "eV": {"r²SCAN": 0.14, "HSE06": 0.16, "PBEsol": 0.15}, "initial-state_part_in_r²SCAN_eV": 0.08, "final-state_part_in_r²SCAN_eV": 0.06}, {"from": "free MeSO3H's O bonded to S", "eV": {"r²SCAN": -0.13, "HSE06": -0.13, "PBEsol": -0.19}, "initial-state_part_in_r²SCAN_eV": 0.75, "final-state_part_in_r²SCAN_eV": -0.88}], "in_r²SCAN": {"bader_charge_without_and_with_the_hole_e": [-1.31, -0.72], "species'_gain_of_bader_electrons_with_the_hole": 0.08, "range_of_the_like_atoms'_initial-state_shifts_from_this_one_eV": [0.0, 0.13], "correction_for_the_hole's_images_already_included_eV": 2.43}}, {"line": "Si 2p3/2", "atom": "Si5", "which_is": "surface Si bonded to 3 O, and to O of the species", "atoms_like_it_with_itself": 1, "bond_lengths_ang": {"O": [1.6, 1.61, 1.62], "species O": [1.67]}, "height_over_the_clean_face's_outermost_heavy_atom_ang": -1.5, "binding_energy_eV": {"r²SCAN": 109.36, "HSE06": 109.42, "PBEsol": 109.1}, "shifts": [{"from": "the substrate's own line", "eV": {"r²SCAN": 0.55, "HSE06": 0.57, "PBEsol": 0.53}, "initial-state_part_in_r²SCAN_eV": 0.53, "final-state_part_in_r²SCAN_eV": 0.02}], "in_r²SCAN": {"bader_charge_without_and_with_the_hole_e": [3.23, 3.49], "correction_for_the_hole's_images_already_included_eV": 2.21}}, {"line": "O 1s", "atom": "O6", "which_is": "surface O bonded to H and Si", "atoms_like_it_with_itself": 1, "bond_lengths_ang": {"H": [0.96], "Si": [1.61]}, "hydrogen_bonds": ["donated to O, 2.08 Å from the H"], "height_over_the_clean_face's_outermost_heavy_atom_ang": -0.8, "binding_energy_eV": {"r²SCAN": 538.13, "HSE06": 538.11, "PBEsol": 538.1}, "shifts": [{"from": "the substrate's own line", "eV": {"r²SCAN": -0.04, "HSE06": -0.05, "PBEsol": -0.08}, "initial-state_part_in_r²SCAN_eV": -0.49, "final-state_part_in_r²SCAN_eV": 0.45}], "in_r²SCAN": {"bader_charge_without_and_with_the_hole_e": [-1.47, -0.84], "correction_for_the_hole's_images_already_included_eV": 2.24}}], "agreement_of_the_functionals": {"shifts_whose_sign_they_agree_on": 5, "shifts_whose_sign_they_disagree_on": 0, "other_shifts_within_0.1_eV_of_zero_in_one_or_more": 3, "their_mean_span": "0.06 eV, or 16% of the shifts' mean size"}, "clean_face's_top_atoms'_binding_energies_in_r²SCAN_eV": ["O bonded to H and Si, 0.3 Å deep: 538.64", "Si bonded to 4 O, 1.1 Å deep: 109.34", "O bonded to 2 Si, 1.6 Å deep: 537.91"], "structure": {"about": "In Å, with z along the outward normal. The atoms with lines are numbered, and the rest of the species and the slab's nearest atoms follow.", "cell_ang": [[12.048, 0.0, 0.0], [-0.184, 12.041, 0.0], [0.0, 0.0, 24.0]], "atoms": ["O1 0.00 0.00 0.00", "S2 -0.08 -1.20 1.04", "C3 0.32 -0.34 2.52", "O4 0.95 -2.15 0.74", "Si5 -0.87 -0.09 -1.43", "O6 -3.86 -2.15 -0.66", "O -1.45 -1.64 1.09", "H -0.43 0.43 2.69", "H 1.31 0.08 2.41", "H 0.30 -1.08 3.32", "H -3.13 -1.81 -0.13", "O -0.23 1.02 -2.39", "Si -5.02 -1.20 -1.26", "O -2.36 0.41 -1.10", "O -0.67 -1.60 -1.97", "O -6.44 -1.87 -0.83", "O -4.99 -1.31 -2.93", "O -4.83 0.37 -0.73", "Si -0.55 1.47 -3.92", "Si 0.42 -2.35 -2.95", "Si -3.65 1.42 -1.21", "O -2.95 -0.11 -3.86", "O -2.90 -2.74 -3.65", "O 1.38 -1.19 -3.48", "O 3.43 -3.56 -0.91", "H 0.82 3.22 -0.15", "O 1.26 -3.55 -2.29", "Si 2.18 -4.53 -1.38", "O 1.06 -5.35 -0.48", "Si -3.80 -1.47 -4.03", "O -0.65 0.16 -4.86"]}, "run_times": ["the ground state of a slab in VASP, in PBEsol and then r²SCAN and then HSE06, with its answer to a field (104 atoms): 906 s on 16 vCPUs (AMD EPYC).", "a core hole of a slab in VASP, in PBEsol and then r²SCAN and then HSE06, 6 runs (104 atoms): 402 to 666 s each on 16 vCPUs (AMD EPYC, Intel Xeon)."]}